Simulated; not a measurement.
{"title": "HF turning OH into H₂O, on hydroxylated hexagonal La₂O₃(0001), with 10.0 OH per nm²", "sort": "an anion's removal by an acid", "process": "chemical etching, by neutral molecules or atoms in a vacuum, with no ions, light or solvent", "equation": "*La + *OH + HF(g) → *La–F + H₂O(g)", "notation": "A star marks an atom that is bound to the rest of the solid, a dot a dangling bond, and (g) one molecule or atom in the gas.", "surface": "hydroxylated hexagonal La₂O₃(0001), with 10.0 OH per nm².", "molecules": ["HF, hydrogen fluoride"], "series": [{"series": "A molecule parts over two of the surface's atoms (the proton's relay: none; the surface: hydroxylated hexagonal La₂O₃(0001), with 10.0 OH per nm²; the atoms to which its halves are drawn: La and OH)", "what_changes": "the etchant", "here": "HF"}, {"series": "A molecule parts over two of the surface's atoms (the etchant: HF; the surface: hydroxylated hexagonal La₂O₃(0001), with 10.0 OH per nm²; the atoms to which its halves are drawn: La and OH)", "what_changes": "the proton's relay", "here": "none"}, {"series": "A molecule parts over two of the surface's atoms (the etchant: HF; the proton's relay: none; the atoms to which its halves are drawn: a cation and OH)", "what_changes": "the surface and its site", "here": "hydroxylated hexagonal La₂O₃(0001), with 10.0 OH per nm²; La and OH"}], "method": {"slab": "The slab was cut from the bulk crystal, with 2 layers of five planes, of which the lowest is held. Water was split on it, at places that were sought with the learned potential PET-MAD and ranked in r²SCAN+rVV10. Its top layer is an oxyhydroxide, with one OH in twelve buried. Its back is bare and relaxed. For this record DFT relaxed all but the 45 held atoms of the slab's 108 (La₃₆H₁₂O₆₀), in a periodic cell of 11.79 by 11.79 Å at 120° (1.20 nm²) that is 27.5 Å high. The cell's sides and the held atoms' places were set beforehand, with our DFT code, another plane-wave PAW code.", "dft": "Plane-wave PAW DFT in VASP 6.6.1, with a cutoff of 500 eV, the Γ point alone, Gaussian smearing of 0.01 eV and a dipole correction. Each gas is one molecule in a box, at the same cutoff. The PAW datasets are VASP's F_GW_new, H_GW, La_GW and O_GW_new, whose projectors are applied in real space on slabs. Structures were converged on r²SCAN+rVV10's own forces, to 0.03 eV/Å unless a doubt says otherwise, by our optimiser, in which a learned potential only chooses the next point. Each energy is then a single point from a fresh start, with its total moment held at a whole number. Where a closed shell on a slab had orbitals that polarise easily, or a narrow gap, a start with opposed moments was tried too, and a triplet if that won, if the gap was narrow or, in r²SCAN+rVV10, if one atom had filled and empty levels close together. A molecule with a small gap was tried at other total moments. Other methods began from r²SCAN+rVV10's moments, and on a slab kept an open shell's total. The lowest state is given, and that search can miss a lower one. The values in HSE06-D3(BJ), rev-vdW-DF2 and RPBE are such single points on r²SCAN+rVV10's structures, and not those methods' own minima or saddles. RPBE has no dispersion term, so can put a state that dispersion binds, as it does a large adsorbed molecule, far too high. Short launches in RPBE start each run, seed its spins, and print the charges of r²SCAN+rVV10's orbitals, which they then hold still. Their energies and forces, of which VASP can warn, aren't used. HSE06's exact exchange is on VASP's coarser grid (PRECFOCK = Fast), which by an estimate puts about 1% of such cases off by 0.02 to 0.05 eV, or over 10% of a small value.", "search": "Paths were searched with the potential PET-MAD (PET-MAD-S 1.6, learned from r²SCAN without spin), with D3(BJ) added. From 16 choices of reacting atoms it relaxed 177 poses with the bonds half made, tried to climb from 28 of them to saddles, and drove the bonds from 16 other starts, and found 20 paths, repeats included. 7 of the lowest paths were then tried in DFT. The record gives one that runs downhill from the gas if there is one, and otherwise the lowest, preferring those without side reactions. Each saddle has a negative curvature in DFT, and was followed down on both sides. A lower path, or another reaction altogether, may exist. Any barrier between the gas and the path's start wasn't searched for in DFT. Beside those counts, a second search from 40 new starts, with another learned potential, offered DFT two further paths. The lowest product was also sought by a second search, from new starts.", "zero_point_terms": "They are harmonic, from the vibrations of 6 atoms at and around the reacting bonds, with all the others held. DFT's are from central differences of 0.03 Å, which soften the turning of an X–H, so that a free H₂'s or HF's reads up to about 200i cm⁻¹. "}, "known_errors": ["This sort of step hasn't been checked against measurements. Where 17 saddles from the same search were set against experiments, mostly for small molecules on silicon and metals, r²SCAN+rVV10's energy from the gas was off by 0.38 eV on average (70% of their mean size), and too low in 16. These checks, and any counts of repeated searches, are from calculations in our DFT code, another code. The quickest 26 of 28 steps that were searched afresh in both codes had the same sort of outcome, though in one a search found only a part of the path. Their r²SCAN+rVV10 barriers and other energies differed by a mean 0.018 eV (under 2%), and by at most 0.05 eV but for two reaction energies (0.13 and 0.28 eV), whose searches probably found different products. The other 2 weren't compared.", "In a random 44 steps with a whole barrier, a harder search from another seed moved that by a mean 0.04 eV (3%), and lowered no highest saddle by over 0.05 eV, but in two it found only a barrier 0.3 or 0.5 eV (5 or 48%) higher. Of eight with a partial or stray path, it lowered one by 1.05 eV (75% of those barriers' mean). Of 11 with no barrier, it gave a saddle in one. ", "Energies are electronic ones, extrapolated to no smearing, with no zero-point, thermal or entropy terms and no spin–orbit coupling. They hold for this slab and coverage, and the slab's size wasn't varied for this case."], "doubts": ["The ending has many forms. This is the lowest that a search found in this cell, and an adsorbate may bring about a lower one.", "Some of these results are doubtful; see the notes after them."], "reacting_bonds": {"mechanism_searched": "The molecule's F goes to La. Its H goes to OH, which leaves as H₂O.", "site_and_mechanism": "over two bonded atoms", "bonds_to_form": ["La78–F109", "O93–H110"], "bonds_to_break": ["F109–H110"], "bonds_free_to_break_or_stay": ["O93–La74", "O93–La78"]}, "outcome": "One saddle was found on the path. The step's largest rise is from the path's start to the products apart.", "values": [{"quantity": "barrier, for a later part of the step", "definition": "The energy of the saddle less that of the path's start.", "eV": {"r²SCAN+rVV10": 0.46, "HSE06-D3(BJ)": 0.45, "rev-vdW-DF2": 0.47, "RPBE": 0.38}, "agreement": "The slab's 3 methods with dispersion span 0.02 eV, or 4% of r²SCAN+rVV10's value.", "zero_point_term_to_add_eV": {"r²SCAN+rVV10": 0.01}}, {"quantity": "saddle's energy from the gas, for a later part of the step", "definition": "The energy of the saddle less that of the reactants apart. It's negative where the saddle lies below the gas's level.", "eV": {"r²SCAN+rVV10": -1.31, "HSE06-D3(BJ)": -1.24, "rev-vdW-DF2": -1.17, "RPBE": -0.8}, "agreement": "The slab's 3 methods with dispersion agree on the sign, and span 0.14 eV, or 11% of r²SCAN+rVV10's value. RPBE, without dispersion, has the same sign as r²SCAN+rVV10.", "zero_point_term_to_add_eV": {"r²SCAN+rVV10": 0.13}}, {"quantity": "reverse barrier, for a part of the step", "definition": "The energy of the saddle less that of the path's end.", "eV": {"r²SCAN+rVV10": 0.12, "HSE06-D3(BJ)": 0.07, "rev-vdW-DF2": 0.09, "RPBE": 0.13}, "agreement": "The slab's 3 methods with dispersion span 0.05 eV, or 42% of r²SCAN+rVV10's value.", "zero_point_term_to_add_eV": {"r²SCAN+rVV10": 0.01}}, {"quantity": "largest rise", "definition": "Each method's own largest rise from one state to a later one, between the reactants and the products, among the states that it calculated. In r²SCAN+rVV10 it's from the path's start to the products apart. In r²SCAN+rVV10 its surface after the step lies 0.17 eV above the lowest product found, so a better way to the gas may need up to that much less.", "eV": {"r²SCAN+rVV10": 1.04, "HSE06-D3(BJ)": 1.0, "rev-vdW-DF2": 0.95, "RPBE": 0.38}, "agreement": "The slab's 3 methods with dispersion span 0.09 eV, or 9% of r²SCAN+rVV10's value.", "zero_point_term_to_add_eV": {"r²SCAN+rVV10": -0.11}}, {"quantity": "adsorption energy", "definition": "The energy of the adsorbed complex less that of the reactants apart. It's negative where the gas binds, before it reacts. Only places near the reacting sites were searched.", "eV": {"r²SCAN+rVV10": -1.1, "HSE06-D3(BJ)": -1.06, "rev-vdW-DF2": -1.03, "RPBE": -0.75}, "agreement": "The slab's 3 methods with dispersion agree on the sign, and span 0.07 eV, or 6% of r²SCAN+rVV10's value. RPBE, without dispersion, has the same sign as r²SCAN+rVV10.", "zero_point_term_to_add_eV": {"r²SCAN+rVV10": 0.05}}, {"quantity": "reaction energy", "definition": "The energy of the products apart less that of the reactants apart. It's negative where the step releases energy. The surface after was relaxed from this path's end, and may not be in its lowest form.", "eV": {"r²SCAN+rVV10": -0.74, "HSE06-D3(BJ)": -0.69, "rev-vdW-DF2": -0.7, "RPBE": -0.83}, "agreement": "The slab's 3 methods with dispersion agree on the sign, and span 0.05 eV, or 7% of r²SCAN+rVV10's value. RPBE, without dispersion, has the same sign as r²SCAN+rVV10.", "zero_point_term_to_add_eV": {"r²SCAN+rVV10": 0.01}}, {"quantity": "reaction energy to the lowest product found", "definition": "The same equation's energy, to the lowest product of a separate search over sites and conformers, which a learned potential proposed and DFT relaxed. No path to that product was calculated. This case's series take this value. Its route or site: over two bonded atoms. In it La74 is bonded to O64, O84, F109, O68, O100, O88, O86 and O72; La78 is bonded to F109, O84, O87, O90, O66, O101, O69 and O72; F109 is bonded to La74 and La78.", "eV": {"r²SCAN+rVV10": -0.9, "HSE06-D3(BJ)": -0.87, "rev-vdW-DF2": -0.87, "RPBE": -0.99}, "agreement": "The slab's 3 methods with dispersion agree on the sign, and span 0.03 eV, or 3% of r²SCAN+rVV10's value. RPBE, without dispersion, has the same sign as r²SCAN+rVV10."}, {"quantity": "reaction energy before anything leaves", "definition": "The energy of the path's end less that of the reactants apart.", "eV": {"r²SCAN+rVV10": -1.43, "HSE06-D3(BJ)": -1.31, "rev-vdW-DF2": -1.27, "RPBE": -0.93}, "agreement": "The slab's 3 methods with dispersion agree on the sign, and span 0.16 eV, or 11% of r²SCAN+rVV10's value. RPBE, without dispersion, has the same sign as r²SCAN+rVV10.", "zero_point_term_to_add_eV": {"r²SCAN+rVV10": 0.12}}, {"quantity": "desorption energy of what leaves", "definition": "The energy of the products apart less that of the path's end. It includes the surface's relaxation afterwards, and no barrier to it was searched for. In r²SCAN+rVV10 its surface after the step lies 0.17 eV above the lowest product found, so a better way to the gas may need up to that much less.", "eV": {"r²SCAN+rVV10": 0.69, "HSE06-D3(BJ)": 0.62, "rev-vdW-DF2": 0.57, "RPBE": 0.09}, "agreement": "The slab's 3 methods with dispersion agree on the sign, and span 0.12 eV, or 17% of r²SCAN+rVV10's value. RPBE, without dispersion, has the same sign as r²SCAN+rVV10.", "zero_point_term_to_add_eV": {"r²SCAN+rVV10": -0.11}}], "notes": ["In the potential, 10 of the 20 paths that were found reached the product with no saddle.", "No rate is given, since the barrier or the vibrations that were calculated don't support one."], "states": {"about": "All of these are r²SCAN+rVV10's, unless a key names another method. An atom's number is its place in the cell, and a bonded neighbour is any atom within about 1.3 times the sum of the covalent radii, which at a saddle can be a mere contact. Energies count from the surface before the step, with any arriving gas far away. An imaginary wavenumber is from DFT's curvature along a direction that the optimiser's model gave, so its size is roughly a lower limit. Stiff vibrations are the harmonic ones above 1300 cm⁻¹, of the atoms around the reacting bonds alone. A slab's gap and edges are those of the whole thin slab at its k-points, surface states and underside included, so they aren't the material's own. Where a molecule has no bound empty level, its LUMO is a state of its box. The dipole is the whole cell's, and is positive where its positive end is on top. Bader's charges are from VASP's smooth valence density, in basins that critic2 found, and in tests lay up to 0.23 e from those of our DFT code (about 6% of Si's, and 10% of H's). ", "in_order": [{"state": "the surface before the step", "is": "a minimum", "lengths_Å": {"O93–La74": 2.48, "O93–La78": 2.57}, "stiff_vibrations_per_cm": [3677], "bonded_neighbours_Å": {"La74": "8 O at 2.35 to 2.89", "La78": "8 O at 2.44 to 2.71", "O93": "H96 0.97, La74 2.48, La78 2.57"}, "bader_charges_e": {"La74": 2.15, "La78": 2.16, "O93": -1.37}, "gap_eV": {"r²SCAN+rVV10": 3.76, "HSE06-D3(BJ)": 4.35}, "band_edges_from_the_vacuum_eV": {"r²SCAN+rVV10": {"highest_filled": -4.61, "lowest_empty": -0.85}, "HSE06-D3(BJ)": {"highest_filled": -5.24, "lowest_empty": -0.89}}, "dipole_e_Å": 0.69}, {"state": "the arriving gas", "is": "a molecule of HF", "lengths_Å": {"F109–H110": 0.92}, "stiff_vibrations_per_cm": [4055], "bonded_neighbours_Å": {"F109": "H110 0.92", "H110": "F109 0.92"}, "bader_charges_e": {"F109": -0.77, "H110": 0.77}, "homo_lumo_gap_eV": {"r²SCAN+rVV10": 9.72, "HSE06-D3(BJ)": 10.73}}, {"state": "the adsorbed complex", "is": "a minimum off the path, the lowest that was found with the gas whole, which may lie at another site", "energy_eV": -1.1, "lengths_Å": {"F109–H110": 1.09, "H110–O101": 1.26, "F109–H96": 1.89}, "stiff_vibrations_per_cm": [1353, 1530, 3617], "bonded_neighbours_Å": {"H96": "O93 0.97", "O101": "H104 0.96, La80 2.56, La78 2.58", "F109": "H110 1.09", "H110": "F109 1.09"}, "bader_charges_e": {"H96": 0.65, "O101": -1.34, "F109": -0.81, "H110": 0.7, "sum over the atoms from the gas": -0.11}, "gap_eV": {"r²SCAN+rVV10": 3.94, "HSE06-D3(BJ)": 4.62}, "dipole_e_Å": 0.31}, {"state": "the path's start", "is": "a minimum", "energy_eV": -1.77, "lengths_Å": {"La78–F109": 4.19, "O93–H110": 1.0, "F109–H110": 1.57, "O93–La74": 2.59, "O93–La78": 2.81}, "stiff_vibrations_per_cm": [1538, 3045, 3065], "bonded_neighbours_Å": {"La74": "8 O at 2.32 to 2.92", "La78": "8 O at 2.43 to 2.81", "O93": "H96 1.00, H110 1.00, La74 2.59, La78 2.81", "F109": "La81 2.48", "H110": "O93 1.00"}, "bader_charges_e": {"La74": 2.17, "La78": 2.16, "O93": -1.41, "F109": -0.82, "H110": 0.7, "sum over the atoms from the gas": -0.12}, "gap_eV": {"r²SCAN+rVV10": 3.97, "HSE06-D3(BJ)": 4.62}, "dipole_e_Å": 0.44, "other_bonds_since_the_reactants": "La81–F109 formed"}, {"state": "the saddle", "is": "a saddle", "energy_eV": -1.31, "lengths_Å": {"La78–F109": 2.94, "O93–H110": 0.99, "F109–H110": 1.58, "O93–La74": 2.66, "O93–La78": 3.9}, "angles_deg": {"H110–F109–La78": 101, "O93–La78–F109": 40, "F109–H110–O93": 153, "La74–O93–H110": 99, "La78–O93–H110": 64}, "stiff_vibrations_per_cm": [1707, 3182, 3316], "bonded_neighbours_Å": {"La74": "O64 2.29, O84 2.33, O68 2.55, O100 2.60, O93 2.66, O86 2.67, O88 2.78", "La78": "O87 2.46, O90 2.46, O84 2.46, O101 2.50, O66 2.51, O72 2.56, O69 2.66, F109 2.94", "O93": "H110 0.99, H96 1.00, La74 2.66", "F109": "La81 2.46, La78 2.94", "H110": "O93 0.99"}, "bader_charges_e": {"La74": 2.15, "La78": 2.17, "O93": -1.37, "F109": -0.83, "H110": 0.68}, "gap_eV": {"r²SCAN+rVV10": 3.93, "HSE06-D3(BJ)": 4.59}, "dipole_e_Å": 0.46, "other_bonds_since_the_reactants": "La81–F109 formed"}, {"state": "the path's end", "is": "a minimum", "energy_eV": -1.43, "lengths_Å": {"La78–F109": 2.45, "O93–H110": 0.97, "F109–H110": 1.91, "O93–La74": 2.92, "O93–La78": 4.17}, "stiff_vibrations_per_cm": [1700, 3132, 3726], "bonded_neighbours_Å": {"La74": "O84 2.33, O64 2.33, O68 2.55, O100 2.58, O88 2.78, O86 2.84, O93 2.92, F109 2.64", "La78": "O84 2.45, O87 2.45, O90 2.49, O66 2.52, O101 2.52, O69 2.66, O72 2.70, F109 2.45", "O93": "H110 0.97, H96 1.00, La74 2.92", "F109": "La78 2.45, La81 2.56, La74 2.64", "H110": "O93 0.97"}, "bader_charges_e": {"La74": 2.18, "La78": 2.19, "O93": -1.34, "F109": -0.83, "H110": 0.64}, "gap_eV": {"r²SCAN+rVV10": 3.75, "HSE06-D3(BJ)": 4.39}, "dipole_e_Å": 0.58, "other_bonds_since_the_reactants": "La74–F109 and La81–F109 formed"}, {"state": "the surface after the step", "is": "a minimum", "lengths_Å": {"La78–F109": 2.44}, "bonded_neighbours_Å": {"La74": "O64 2.34, O84 2.35, O68 2.56, O100 2.62, O88 2.65, O86 2.85, O72 2.94, F109 2.45", "La78": "O84 2.43, O87 2.45, O101 2.45, O90 2.49, O66 2.54, O69 2.74, O72 2.79, F109 2.44", "F109": "La78 2.44, La74 2.45, La81 2.85"}, "bader_charges_e": {"La74": 2.17, "La78": 2.19, "F109": -0.82}, "gap_eV": {"r²SCAN+rVV10": 3.77, "HSE06-D3(BJ)": 4.41}, "band_edges_from_the_vacuum_eV": {"r²SCAN+rVV10": {"highest_filled": -4.63, "lowest_empty": -0.86}, "HSE06-D3(BJ)": {"highest_filled": -5.25, "lowest_empty": -0.84}}, "dipole_e_Å": 0.68, "other_bonds_since_the_reactants": "La74–F109 and La81–F109 formed"}, {"state": "the leaving gas", "is": "a molecule of H₂O", "lengths_Å": {"O93–H110": 0.96}, "stiff_vibrations_per_cm": [1635, 3785, 3888], "bonded_neighbours_Å": {"O93": "H110 0.96, H96 0.96", "H110": "O93 0.96"}, "bader_charges_e": {"O93": -1.25, "H110": 0.62}, "homo_lumo_gap_eV": {"r²SCAN+rVV10": 7.19, "HSE06-D3(BJ)": 7.95}}]}, "structures": {"about": "Positions in Å of the reacting groups and the atoms that hold them, with the vacuum along +z. The minima and saddles are r²SCAN+rVV10's. The slab is periodic in its plane, so two bonded atoms may be printed a cell apart.", "the path's start": "La74 2.12 7.96 15.90; La78 -0.02 11.02 15.65; La81 3.77 11.65 15.88; O93 1.44 9.72 17.68; H96 0.49 9.73 18.01; F109 3.22 11.40 18.29; H110 2.04 10.38 18.12", "the saddle": "La74 2.13 7.87 16.00; La78 0.03 11.06 15.76; La81 3.69 11.67 15.88; O93 1.49 8.66 18.46; H96 0.54 8.90 18.29; F109 2.22 10.94 17.71; H110 1.89 9.57 18.43", "the path's end": "La74 2.10 7.93 16.09; La78 -0.01 11.03 15.76; La81 3.66 11.63 15.86; O93 1.25 8.50 18.82; H96 0.38 8.84 18.48; F109 1.88 10.33 17.15; H110 1.77 9.32 18.77"}, "notes_on_the_results": {"doubts": ["At the path's start F109–H110 parted already. No saddle was located for that, and one may lie higher."]}, "run_times": ["search for the step's paths with the learned potential PET-MAD and D3(BJ) (110 atoms): 2,603 s on 16 vCPUs (AMD EPYC).", "starts for a second search with the learned potential PET-MAD and D3(BJ) (110 atoms): 376 s on 8 vCPUs (AMD EPYC).", "searches for saddles and their ends with a learned potential, and not DFT (110 atoms): 129 s on one shared H100.", "single points on a second search's paths with the learned potential PET-MAD and D3(BJ) (110 atoms): 178 s on 4 vCPUs (Intel Xeon).", "r²SCAN+rVV10 relaxation in VASP, with the learned potential PET-MAD choosing the steps, 13 runs (107 to 110 atoms): 716 to 28,842 s each on 32 vCPUs (AMD EPYC, Intel Xeon).", "r²SCAN+rVV10 single point in VASP, after a rough start in RPBE, 14 runs (107 to 110 atoms): 445 to 1,575 s each on 32 vCPUs (AMD EPYC, Intel Xeon).", "r²SCAN+rVV10 relaxation of a molecule in VASP, with the learned potential PET-MAD choosing the steps, 2 runs (2 to 3 atoms): 101 to 112 s each on 8 vCPUs (AMD EPYC, Intel Xeon).", "r²SCAN+rVV10 single point of a molecule in VASP, after a rough start in RPBE, 2 runs (2 to 3 atoms): 94 to 112 s each on 8 vCPUs (AMD EPYC, Intel Xeon).", "r²SCAN+rVV10 search for saddles and their ends in VASP, with the learned potential PET-MAD choosing the steps (110 atoms): 30,750 s on 32 vCPUs (Intel Xeon).", "search for the lowest product with the learned potential PET-MAD and D3(BJ) (110 atoms): 193 s on 16 vCPUs (Intel Xeon).", "first guesses at the step's saddles with the learned potential PET-MAD and D3(BJ) (110 atoms): 420 s on 16 vCPUs (AMD EPYC).", "relaxations with a learned potential, and not DFT (107 atoms): 27 s on one shared H100.", "checks of the proposed structures with the learned potential PET-MAD and D3(BJ) (110 atoms): 48 s on 8 vCPUs (AMD EPYC).", "relaxations with the learned potential PET-MAD and D3(BJ) (107 atoms): 60 s on 8 vCPUs (AMD EPYC).", "rev-vdW-DF2 single point in VASP, after a rough start in RPBE, 7 runs (107 to 110 atoms): 634 to 983 s each on 16 vCPUs (AMD EPYC, Intel Xeon).", "RPBE single point in VASP, after a rough start in RPBE, 7 runs (107 to 110 atoms): 538 to 870 s each on 16 vCPUs (AMD EPYC, Intel Xeon).", "HSE06-D3(BJ) single point in VASP, after a rough start in RPBE, 7 runs (107 to 110 atoms): 1,215 to 2,752 s each on 32 vCPUs (AMD EPYC, Intel Xeon).", "rev-vdW-DF2 single point of a molecule in VASP, after a rough start in RPBE, 2 runs (2 to 3 atoms): 31 to 34 s each on 8 vCPUs (AMD EPYC, Intel Xeon).", "RPBE single point of a molecule in VASP, after a rough start in RPBE, 2 runs (2 to 3 atoms): 15 to 20 s each on 8 vCPUs (AMD EPYC, Intel Xeon).", "HSE06-D3(BJ) single point of a molecule in VASP, after a rough start in RPBE, 2 runs (2 to 3 atoms): 24 to 30 s each on 8 vCPUs (AMD EPYC, Intel Xeon).", "r²SCAN+rVV10 force constants by finite differences in VASP, 6 runs (107 to 110 atoms): 3,308 to 6,516 s each on 32 vCPUs (AMD EPYC, Intel Xeon).", "r²SCAN+rVV10 force constants by finite differences in VASP, 2 runs (2 to 3 atoms): 263 to 305 s each on 8 vCPUs (AMD EPYC, Intel Xeon)."]}